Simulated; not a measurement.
{"material": "amorphous SiO₂/largely crystalline HfO₂ with an oxide layer of 50% Sn and 50% W, at 10.9×10¹⁴ cations/cm²", "family": "thinner and thicker dipole layers between amorphous silica and largely crystalline hafnia", "design": {"dopant": "W", "codopant": "Sn", "share": 50, "cations": 12}, "added_cations_1e14_per_cm2": {"Sn": 5.44, "W": 5.44}, "method": "Learned potentials made this structure. NEP89 quenched the two films, and PET-MAD relaxed them, and then, with every mass set to 25 u, melted the middle of the stack at 5000 K, held it at 3200 K for 4.5 ps, cooled it to 1400 K in 9 ps and then to 100 K, and relaxed it. r²SCAN at 500 eV (PAW, Γ point, dipole correction) then relaxed it for up to 12 steps, towards 0.12 eV/Å. Atoms tagged 0 stayed where the potentials put them, and those tagged 2 moved as one body. The undoped stacks' and crystalline oxides' values were calculated beforehand in the DFT code, with the same PAW files. A threshold shift is the vacuum step of a blank, which is the same stack with a layer of HfO₂, less this stack's. The blank's layer has as many cations as this one. What HSE06 adds to the blank is taken from a blank with eight. No cell was tested for whether bonds still join the silica to the hafnia.", "check_against_measurements": "At this dose the method failed its check. With La, Al and Y, mean shifts from the blank were 0.37 V off, where predicting no shift gives 0.29, though the three came out in the measured order. From the stack with no layer, which wasn't the check's zero, they were 0.20 V off. The measured values were interpolated or scaled from other doses, and the other elements and quantities are unchecked at this one. No measured shift was compared for Sn. No measured shift was compared for W.", "limits": "There is no silicon channel, gate metal or fixed charge, and the layer was put at the interface by hand. The potentials have no explicit long-range electrostatics. PET-MAD's energies favour large dipoles more than r²SCAN's do, so it probably exaggerates differences between layers. The slab's free faces can set its gap. The melt's height is fixed by an assumed volume for each oxide, which the added thickness mostly repeats.", "note": "This is one small glass. Its step scatters from glass to glass by 0.6 to 1.2 V, depending on the layer, so only the mean of many is a prediction. A state's shares are as the DFT code divides it among the atoms, and another division would give other shares.", "zero_of_the_shifts": "The blank only adds HfO₂ to HfO₂, which should shift nothing, yet its vacuum step lies 0.41 ± 0.05 V from that of the stack with no layer, for an unknown cause. So the zero of these shifts is unsure by about that much, and those from the blank were mostly more negative than the measured ones.", "threshold_shift_of_all_cells_V": {"mean": -0.424, "standard_error": 0.084, "cells": 115, "mean_from_the_stack_with_no_layer": -0.031}, "r2SCAN": {"vacuum_step_hafnia_less_silica_eV": -0.353, "slab_gap_eV": 2.141, "highest_filled_state_shares": {"O": 0.95, "Si": 0.0, "Hf": 0.05, "Sn": 0.0, "W": 0.0}, "lowest_empty_state_shares": {"O": 0.55, "Si": 0.06, "Hf": 0.01, "Sn": 0.31, "W": 0.08}, "threshold_shift_V": -1.525, "largest_force_left_eV_per_angstrom": 0.351, "dopants": {"Sn": {"effective_coordination_number": 4.53, "oxygen_bond_angstrom": 1.992, "share_of_its_oxygens_on_Si": 0.6, "share_of_its_oxygens_on_Hf": 0.08}, "W": {"effective_coordination_number": 4.39, "oxygen_bond_angstrom": 1.813, "share_of_its_oxygens_on_Si": 0.08, "share_of_its_oxygens_on_Hf": 0.54}}, "Si_O_Si_bridges": 39, "oxygens_on_one_Si": 18, "O_O_bonds": 0}, "structure_from_the_learned_potentials": {"cell_angstrom": [10.5, 10.5, 32.0], "elements": "O O O O O O Si O O O O Si O Si O O O O O O Si Si O O O Si O O Si Si O O Si O O O Si Si O O O Si O Si O Si O O O O O Si Si Si O O Si Si O Si O Si O Si O O O Si O O O Si O O O Hf O O O Hf Hf Hf O O O Hf Hf O O O O O O O O O O O Hf O O Hf O Hf O Hf O O Hf Hf O O Hf O O Hf Hf Hf O O O O O Hf Hf Hf O O O O O O Hf O O O Hf Hf O O Hf Hf O O O O O Sn O O O O O O O Sn Sn W O O Sn W O O W O Sn W Sn O O O O O O W O O O O W O O O O O", "tags": "100011010110110101000100011010111101001101001011100110001101101100100010121122221211212212122221111112212112212121122112222121111212211211122212111111111111111111111111111111111111111111", "positions_angstrom": [[1.148, 2.275, 11.793], [0.661, 9.747, 8.287], [6.392, 0.08, 6.022], [7.056, 6.276, 7.912], [6.795, 9.021, 11.237], [6.715, 4.257, 9.785], [3.548, 4.322, 8.534], [7.349, 1.31, 11.929], [1.014, 5.761, 5.664], [0.224, 6.844, 10.95], [5.692, 3.424, 11.986], [2.032, 4.522, 5.963], [4.872, 8.044, 9.869], [5.898, 9.313, 9.891], [0.21, 8.219, 6.169], [8.841, 2.04, 9.585], [8.786, 9.761, 7.012], [2.381, 8.092, 9.397], [6.623, 9.384, 8.437], [3.448, 2.837, 9.181], [7.683, 5.137, 8.843], [8.225, 0.863, 13.172], [4.848, 4.446, 7.565], [6.923, 8.059, 6.087], [3.56, 4.6, 5.311], [10.284, 5.914, 9.643], [9.002, 6.603, 13.124], [0.083, 6.417, 8.076], [1.846, 9.636, 9.381], [8.781, 2.547, 8.037], [5.278, 0.292, 10.178], [3.799, 5.604, 13.931], [7.374, 6.38, 13.265], [0.353, 6.095, 19.081], [0.452, 0.403, 5.909], [3.61, 5.642, 9.506], [10.4, 6.648, 6.466], [6.131, 1.59, 6.59], [2.701, 4.401, 11.902], [7.876, 9.836, 13.547], [1.228, 3.154, 5.514], [2.769, 5.812, 12.717], [7.602, 1.926, 7.149], [0.953, 1.858, 6.475], [3.186, 6.99, 11.688], [5.069, 4.354, 5.958], [8.676, 5.947, 9.819], [9.983, 1.102, 16.124], [8.447, 3.799, 11.887], [2.431, 1.623, 7.085], [10.278, 2.245, 7.529], [2.354, 3.002, 12.619], [6.955, 4.259, 11.403], [3.51, 1.493, 8.277], [5.62, 2.829, 5.638], [5.017, 1.381, 7.743], [9.036, 2.351, 15.526], [6.562, 9.201, 12.84], [8.871, 6.285, 5.979], [3.531, 7.165, 10.085], [0.304, 4.404, 9.956], [7.275, 6.494, 6.321], [5.284, 10.319, 13.051], [10.479, 7.057, 12.562], [2.263, 4.556, 7.575], [8.531, 4.134, 7.905], [0.242, 8.563, 13.033], [10.399, 9.663, 6.842], [6.222, 5.468, 5.566], [3.064, 0.186, 9.086], [9.755, 1.019, 12.661], [7.186, 9.444, 6.901], [6.927, 5.29, 14.399], [4.034, 10.254, 26.676], [7.468, 9.263, 22.724], [9.29, 8.162, 22.565], [9.271, 2.608, 24.675], [7.531, 7.814, 26.631], [7.536, 10.257, 26.679], [5.782, 3.855, 26.259], [5.757, 2.912, 22.583], [7.533, 1.197, 25.154], [7.511, 4.901, 19.083], [0.524, 1.47, 22.995], [4.032, 2.561, 26.626], [0.525, 0.246, 21.322], [4.037, 6.442, 25.153], [9.284, 0.078, 24.865], [5.612, 4.625, 21.108], [4.031, 5.005, 26.684], [0.544, 9.278, 22.843], [2.277, 2.601, 24.674], [0.537, 5.001, 26.689], [9.279, 7.855, 24.673], [5.786, 0.078, 24.862], [7.535, 3.963, 22.63], [5.709, 3.975, 16.91], [9.402, 6.728, 21.172], [9.321, 2.88, 22.535], [7.429, 6.65, 22.955], [0.558, 6.732, 23.036], [5.786, 9.106, 26.251], [5.78, 2.605, 24.671], [2.304, 2.874, 22.564], [7.532, 5.006, 26.688], [0.567, 5.52, 21.343], [2.273, 6.74, 21.168], [0.527, 2.559, 26.629], [9.281, 3.856, 26.263], [5.826, 8.028, 22.376], [5.785, 5.326, 24.869], [4.008, 4.072, 22.817], [7.534, 6.445, 25.159], [2.27, 1.558, 21.077], [4.058, 6.574, 23.025], [2.287, 9.103, 26.251], [0.538, 6.439, 25.156], [7.597, 0.302, 21.354], [8.256, 7.557, 18.201], [2.293, 7.85, 24.667], [7.526, 2.563, 26.631], [4.041, 7.812, 26.624], [9.285, 5.329, 24.876], [2.279, 8.213, 22.541], [4.033, 1.192, 25.151], [5.179, 4.583, 14.963], [9.404, 4.262, 20.959], [2.204, 9.564, 20.991], [9.342, 9.542, 21.057], [0.542, 7.81, 26.623], [7.585, 1.487, 23.046], [2.285, 5.323, 24.866], [9.284, 9.108, 26.256], [1.057, 3.117, 17.118], [9.258, 1.531, 21.067], [0.535, 10.25, 26.682], [7.752, 5.426, 21.192], [3.952, 0.285, 21.187], [2.44, 4.363, 20.97], [2.282, 0.075, 24.863], [0.533, 1.191, 25.156], [2.283, 3.855, 26.259], [7.744, 10.172, 19.128], [5.786, 7.854, 24.667], [3.003, 8.115, 17.622], [10.073, 5.786, 16.333], [3.986, 1.516, 23.01], [9.933, 2.907, 10.972], [5.582, 8.577, 18.041], [3.538, 1.823, 12.506], [3.774, 5.578, 18.95], [0.595, 4.018, 22.759], [5.787, 1.45, 21.232], [4.86, 6.25, 16.373], [2.131, 0.159, 14.124], [5.411, 1.495, 11.683], [3.997, 9.882, 17.584], [3.933, 5.522, 21.396], [4.757, 7.034, 20.819], [5.924, 9.445, 20.689], [3.966, 0.864, 14.435], [6.936, 8.616, 19.194], [9.861, 3.46, 14.731], [6.496, 7.742, 13.53], [3.465, 6.383, 17.434], [7.095, 7.338, 20.517], [0.888, 4.472, 15.401], [9.958, 6.902, 17.786], [0.899, 10.374, 12.644], [4.14, 9.219, 22.614], [0.469, 0.894, 18.987], [1.186, 6.077, 13.322], [2.333, 0.541, 16.871], [8.432, 2.996, 16.895], [4.017, 0.374, 19.19], [0.846, 1.361, 17.357], [0.297, 8.335, 17.393], [2.033, 3.305, 14.196], [7.949, 1.729, 14.536], [6.563, 2.217, 18.899], [7.052, 3.562, 17.993], [4.791, 2.649, 14.739], [4.742, 10.235, 15.83], [6.772, 5.793, 11.882], [1.226, 10.07, 10.787], [2.256, 5.487, 16.433]]}, "structure_after_r2SCAN": {"cell_angstrom": [10.5, 10.5, 32.0], "elements": "O O O O O O Si O O O O Si O Si O O O O O O Si Si O O O Si O O Si Si O O Si O O O Si Si O O O Si O Si O Si O O O O O Si Si Si O O Si Si O Si O Si O Si O O O Si O O O Si O O O Hf O O O Hf Hf Hf O O O Hf Hf O O O O O O O O O O O Hf O O Hf O Hf O Hf O O Hf Hf O O Hf O O Hf Hf Hf O O O O O Hf Hf Hf O O O O O O Hf O O O Hf Hf O O Hf Hf O O O O O Sn O O O O O O O Sn Sn W O O Sn W O O W O Sn W Sn O O O O O O W O O O O W O O O O O", "tags": "100011010110110101000100011010111101001101001011100110001101101100100010121122221211212212122221111112212112212121122112222121111212211211122212111111111111111111111111111111111111111111", "positions_angstrom": [[1.117, 2.255, 11.721], [0.661, 9.747, 8.287], [6.392, 0.08, 6.022], [7.056, 6.276, 7.912], [6.853, 8.988, 11.226], [6.702, 4.24, 9.749], [3.548, 4.322, 8.534], [7.373, 1.281, 11.932], [1.014, 5.761, 5.664], [0.285, 6.772, 10.921], [5.695, 3.38, 11.956], [2.032, 4.522, 5.963], [4.901, 8.038, 9.883], [5.933, 9.303, 9.902], [0.21, 8.219, 6.169], [8.834, 2.018, 9.573], [8.786, 9.761, 7.012], [2.415, 8.084, 9.35], [6.623, 9.384, 8.437], [3.448, 2.837, 9.181], [7.683, 5.137, 8.843], [8.238, 0.816, 13.174], [4.848, 4.446, 7.565], [6.923, 8.059, 6.087], [3.56, 4.6, 5.311], [10.289, 5.883, 9.615], [9.039, 6.491, 13.042], [0.083, 6.417, 8.076], [1.861, 9.618, 9.358], [8.781, 2.547, 8.037], [5.318, 0.286, 10.155], [3.897, 5.469, 13.806], [7.41, 6.309, 13.204], [0.705, 6.416, 18.625], [0.452, 0.403, 5.909], [3.636, 5.649, 9.481], [10.4, 6.648, 6.466], [6.131, 1.59, 6.59], [2.726, 4.333, 11.769], [7.828, 9.821, 13.594], [1.228, 3.154, 5.514], [2.86, 5.715, 12.615], [7.602, 1.926, 7.149], [0.953, 1.858, 6.475], [3.199, 6.961, 11.652], [5.069, 4.354, 5.958], [8.684, 5.937, 9.818], [10.244, 1.25, 15.812], [8.44, 3.785, 11.838], [2.431, 1.623, 7.085], [10.278, 2.245, 7.529], [2.379, 2.93, 12.498], [6.942, 4.225, 11.363], [3.51, 1.493, 8.277], [5.62, 2.829, 5.638], [5.017, 1.381, 7.743], [9.244, 2.482, 15.276], [6.562, 9.147, 12.83], [8.871, 6.285, 5.979], [3.556, 7.167, 10.057], [0.296, 4.367, 9.891], [7.275, 6.494, 6.321], [5.268, 10.225, 12.956], [10.513, 6.948, 12.523], [2.263, 4.556, 7.575], [8.531, 4.134, 7.905], [0.274, 8.427, 13.045], [10.399, 9.663, 6.842], [6.222, 5.468, 5.566], [3.064, 0.186, 9.086], [9.772, 0.887, 12.661], [7.186, 9.444, 6.901], [7.021, 5.172, 14.306], [4.304, 10.515, 26.251], [7.731, 9.533, 22.291], [9.543, 8.406, 22.133], [9.541, 2.869, 24.25], [7.801, 8.075, 26.206], [7.807, 10.518, 26.254], [6.052, 4.116, 25.834], [6.039, 3.154, 22.167], [7.803, 1.458, 24.728], [7.774, 5.254, 18.616], [0.8, 1.724, 22.573], [4.302, 2.822, 26.201], [0.79, 0.459, 20.924], [4.307, 6.702, 24.728], [9.554, 0.338, 24.44], [5.884, 4.807, 20.666], [4.301, 5.266, 26.259], [0.803, 9.512, 22.412], [2.547, 2.862, 24.248], [0.807, 5.262, 26.263], [9.549, 8.116, 24.248], [6.056, 0.339, 24.436], [7.815, 4.219, 22.203], [5.884, 3.825, 16.775], [9.698, 6.952, 20.757], [9.595, 3.123, 22.112], [7.71, 6.903, 22.53], [0.862, 6.985, 22.599], [6.056, 9.368, 25.826], [6.05, 2.866, 24.245], [2.559, 3.109, 22.155], [7.802, 5.267, 26.263], [0.855, 5.749, 20.942], [2.574, 6.96, 20.712], [0.797, 2.82, 26.204], [9.551, 4.117, 25.838], [6.117, 8.276, 21.967], [6.055, 5.587, 24.444], [4.291, 4.33, 22.419], [7.804, 6.706, 24.733], [2.527, 1.783, 20.66], [4.308, 6.829, 22.598], [2.558, 9.364, 25.826], [0.808, 6.7, 24.731], [7.865, 0.574, 20.907], [8.63, 7.841, 17.792], [2.563, 8.111, 24.241], [7.796, 2.824, 26.206], [4.311, 8.073, 26.199], [9.555, 5.59, 24.451], [2.55, 8.424, 22.111], [4.304, 1.453, 24.726], [5.287, 4.433, 14.851], [9.682, 4.494, 20.507], [2.475, 9.777, 20.566], [9.591, 9.764, 20.61], [0.812, 8.07, 26.198], [7.857, 1.752, 22.596], [2.555, 5.584, 24.441], [9.555, 9.369, 25.831], [1.213, 3.292, 16.862], [9.561, 1.759, 20.645], [0.805, 10.511, 26.257], [8.044, 5.67, 20.773], [4.199, 0.527, 20.818], [2.692, 4.573, 20.604], [2.552, 0.336, 24.437], [0.803, 1.452, 24.731], [2.553, 4.116, 25.834], [7.996, 10.433, 18.647], [6.056, 8.115, 24.241], [3.261, 8.144, 17.458], [10.245, 5.973, 15.941], [4.234, 1.773, 22.591], [9.929, 2.91, 10.932], [5.898, 8.652, 17.665], [3.526, 1.737, 12.393], [4.017, 5.579, 18.705], [0.845, 4.269, 22.358], [6.014, 1.659, 20.849], [5.043, 6.179, 16.157], [2.151, 0.006, 14.012], [5.437, 1.436, 11.7], [4.27, 9.886, 17.359], [4.219, 5.731, 20.992], [5.08, 7.226, 20.403], [6.23, 9.668, 20.242], [3.916, 0.792, 14.391], [7.265, 8.843, 18.796], [10.004, 3.572, 14.396], [6.558, 7.673, 13.503], [3.656, 6.403, 17.213], [7.431, 7.592, 20.126], [1.021, 4.614, 15.104], [10.288, 7.18, 17.327], [0.872, 10.234, 12.618], [4.418, 9.452, 22.173], [0.815, 0.974, 18.584], [1.259, 5.959, 13.266], [2.718, 0.839, 16.446], [8.74, 3.224, 16.63], [4.322, 0.602, 18.788], [1.151, 1.526, 16.982], [0.657, 8.56, 16.806], [2.136, 3.24, 14.083], [8.054, 1.783, 14.476], [7.246, 2.503, 18.899], [7.378, 3.745, 17.761], [4.881, 2.506, 14.592], [4.853, 10.032, 15.538], [6.757, 5.762, 11.829], [1.232, 9.995, 10.77], [2.407, 5.567, 16.217]]}, "run_times": ["melt and quench of 2 cells with the learned potential PET-MAD, 64 runs (186 atoms): 2,515 to 9,291 s each on 4 vCPUs (AMD EPYC, Intel Xeon).", "r²SCAN relaxation, 127 runs (186 atoms): 167 to 864 s each on 16 vCPUs (AMD EPYC, Intel Xeon).", "HSE06 single point, 4 runs (186 atoms): 613 to 890 s each on 16 vCPUs (AMD EPYC)."]}